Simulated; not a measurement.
{"formula": "MoSb", "space_group": "P4/nmm", "property": "one free layer's structure and bands, and the energy to peel it off the crystal", "method": {"name": "r²SCAN+rVV10", "program": "dft", "known_error": "In our tests its exfoliation energies lay within the wide scatter of measurements for three crystals and 35% under the one measurement for a fourth, and of gapless layers only graphene has been compared, whose work function it put 0.3 eV too low."}, "notes": ["The layer's values leave out spin–orbit coupling.", "The layer was relaxed with about 14 Å of vacuum between its images, keeping its symmetry, and wasn't tested for distortions or unstable vibrations. Its cell is converged to about 0.3% by its stress, with any steps made between relaxations in fixed cells.", "The space group and the ground state are the bulk crystal's, as are the sizes of the errors in the later notes, though their warnings about the method hold for the layer too."], "caution": "Some of these results are doubtful; see the notes after them.", "values": {"exfoliation_energy_meV_per_Å2": 37.0, "exfoliation_energy_meV_per_atom": 96, "layer_band_gap_eV": 0.0, "layer_states_at_fermi_level_per_eV_per_atom": 0.29, "layer_work_function_eV": 4.61, "layer_magnetic_order": "none", "layer_thickness_between_outermost_nuclei_Å": 5.1, "layer_strain_when_freed_percent": -1.2, "layer_spacing_in_the_crystal_Å": 8.05, "shortest_contact_between_layers_Å": 3.85}, "structure": {"free_layer": {"layer_group_in_its_standard_setting": "p4/nmm", "cell": {"a": 3.19, "b": 3.19, "gamma": 90.0}, "columns": ["element", "x", "y", "height_Å"], "atoms": [["Mo", 0.5, 0.5, -0.676], ["Mo", 0.0, 0.0, 0.676], ["Sb", 0.0, 0.0, -2.551], ["Sb", 0.5, 0.5, 2.551]], "relaxed_in": "r²SCAN+rVV10"}, "bulk_crystal": {"origin_choice": 2, "cell": {"a": 3.228, "c": 8.054}, "sites": [["Mo", "2c", 0.25, 0.25, 0.0844], ["Sb", "2c", 0.25, 0.25, 0.6927]], "relaxed_in": "r²SCAN+rVV10", "starting_structure": "a calculated one from the Alexandria database"}}, "ground_state": {"method": "r²SCAN+rVV10", "program": "dft", "energy_above_hull_meV_per_atom": 115, "magnetic_order": "none"}, "notes_on_the_results": {"notes": ["The shortest contact between the crystal's layers is Sb–Sb, which may be partly a chemical bond, unlike those in the van der Waals crystals of our tests."]}, "run_times": {"this_property": ["r²SCAN+rVV10 single point, 5 runs (4 atoms): from 7 s (289 k-points, cell with vacuum) to 16 s (289 k-points, spin-polarised, cell with vacuum) on 4 vCPUs (AMD EPYC), summing to 60 s.", "r²SCAN+rVV10 single point (4 atoms, 2,601 k-points): 25 s on 16 vCPUs (Intel Xeon).", "r²SCAN+rVV10 relaxation in a fixed cell, 3 runs (4 atoms, 289 k-points, cell with vacuum, 5 steps): 12 to 14 s each on 4 vCPUs (AMD EPYC), summing to 39 s.", "r²SCAN+rVV10 single point with band energies (4 atoms, 289 k-points, bands at 151 k-points, cell with vacuum): 19 s on 4 vCPUs (AMD EPYC).", "Together these used 15 vCPU-minutes."]}}